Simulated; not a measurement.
{"formula": "Cs4InSbBr12", "space_group": "P4/mmm", "property": "spin–orbit splittings at the band edges", "method": {"name": "r²SCAN with spin–orbit coupling", "program": "dft", "known_error": "In our tests on 11 semiconductors with no atom heavier than tellurium, r²SCAN's split-off energies were typically 5% under the measured ones (in Carrier and Wei, arXiv:cond-mat/0403409), while its gaps are usually too narrow, and its spin splittings have had only one test against measurement (Sakano et al., arXiv:1205.3005)."}, "notes": ["The bands, and so the gap, were made self-consistent with spin–orbit coupling, with no atom moved.", "The crystal has an inversion, which with time reversal keeps every level twofold, so no band's spins are split."], "caution": "The crystal's structure or ground state is in some doubt; see the notes after the results.", "structure": {"cell": {"a": 7.667, "c": 10.587}, "sites": [["Cs", "4i", 0, 0.5, 0.2335], ["In", "1a", 0, 0, 0], ["Sb", "1d", 0.5, 0.5, 0.5], ["Br", "2g", 0, 0, 0.2574], ["Br", "2h", 0.5, 0.5, 0.2565], ["Br", "4j", 0.2473, 0.2473, 0], ["Br", "4k", 0.2612, 0.2612, 0.5]], "relaxed_in": "r²SCAN+rVV10", "starting_structure": "a guess, made by putting other elements into another crystal's structure, and relaxing or resizing it with learned potentials"}, "values": {"r²SCAN_gap_without_the_coupling_eV": 0.35, "r²SCAN_gap_with_the_coupling_eV": 0.34, "valence_top_at": "Γ", "conduction_bottom_at": "Γ", "valence_spin_splitting_meV": 0, "valence_spin_splitting_coefficient_α_eV_Å": 0, "conduction_spin_splitting_meV": 0, "conduction_spin_splitting_coefficient_α_eV_Å": 0}, "ground_state": {"method": "r²SCAN+rVV10", "program": "dft", "energy_above_hull_meV_per_atom": 0, "magnetic_order": "none"}, "notes_on_the_results": {"notes": ["Without the coupling, neither edge is a threefold level that lies clear of the other bands, so no split-off energy is given.", "The remaining notes are on the crystal's structure and ground state.", "In r²SCAN+rVV10, a gap as narrow as this crystal's is often half the real one, or less."]}, "run_times": {"this_property": ["r²SCAN single point, 2 runs (18 atoms): 9 s (3×3×3 k-mesh) and 19 s (64 k-points) on 4 vCPUs (Intel Xeon).", "r²SCAN single point with band energies (18 atoms, 36 k-points, bands at 64 k-points): 25 s on 16 vCPUs (Intel Xeon).", "r²SCAN single point with band energies (18 atoms, 36 k-points, bands at 6 k-points): 12 s on 4 vCPUs (Intel Xeon).", "r²SCAN+SOC single point with band energies (18 atoms, 36 k-points, with a search for the band edges over many further k-points): 24 s on 16 vCPUs (Intel Xeon).", "Together these used 16 vCPU-minutes."]}}